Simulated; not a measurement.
{"material": "Ni(111) on B₂O₃(01−11) (trigonal boria structure)", "family": "metal films on oxides and halides", "design": {"metal": "Ni(111)", "substrate": "B2O3(01-11)"}, "interface": "Ni(111) on B₂O₃(01−11) (trigonal boria structure)", "metal_structure": "fcc", "model": "A clean film on a clean face, at 0 K. It is strained to a common cell with at least six of its atoms to a layer, and never to a smaller one or a multiple of that, even where the two lattices match, so it usually meets the face at many different sites. The work of adhesion is the work to part them, or twice the metal's surface energy if that is less. The contact angle follows from it by the Young–Dupré equation.", "method": "r²SCAN+rVV10 with PAW at 450 eV, in the DFT code. The learned potential PET-MAD searched for the face's reconstruction and the film's placing, and DFT relaxed the lowest that it found, with the ceramic's lower half held and the film's outer layers rigid. There is no dipole correction. Each material's crystal and surface energy, and an insulator's band edges, were calculated once beforehand, and aren't among this design's timed runs.", "check_against_measurements": {"summary": "The work of adhesion was compared with published wetting, mostly read at second hand (Harding 1970, Ogino 1973, Li 1992, Gladkikh 2015, and others). Nearly all is of liquid drops, whose works were divided by 0.78, the median ratio of the liquids' measured tensions to the calculated surface energies. On 46 pairs, changes were 0.73 J/m² off, against 0.84 for predicting none, but changes of substrate alone were no better than predicting none, and Fe, Co and Ni on silica came out about 1 J/m² too low. So the least change is supported only for a change of metal. A single contact angle, fitted to all pairs, does better, at 0.60. Pairs that reacted in the laboratory were left out, though some are allowed here, such as Ti on MgO. The angle was not scored, and the height and the barrier are unchecked. Three pairs that were found later, on Y₂O₃ and BaTiO₃, were missed by 0.4 to 0.6 J/m², and leave those figures nearly as they are. Only 16 of the listed crystals were compared, so the rest are unchecked, as are films of Sb, Bi and compounds.", "properties": {"work of adhesion": {"bar": "missed, with an error in a change of 0.73 J/m² where at most 0.45 was allowed, and 73% of signs right where 80% were needed", "least_change_taken_as_resolved": "0.8 J/m²"}}, "failed": {"a work of adhesion's change between two substrates": "an error in a change of 0.68 J/m², against a bar of 0.45 and 0.60 for predicting no change"}}, "known_limit": "The work to part is the strained film's, while the metal's surface energy is the unstrained one. The contact angle, the cap on the work of adhesion and any interface energy therefore mix the two, and may be biased where the strain changes the film's area by over 5%, as it does in this cell. The size of that bias wasn't calculated.", "warnings": ["The pair was screened for reactions by a potential with no spin, which can miss this metal's."], "work_of_adhesion_J_per_m2": 0.68, "work_to_part_J_per_m2": 0.68, "work_to_part_before_sides_relax_J_per_m2": 1.41, "work_to_part_by_PET_MAD_J_per_m2": 0.39, "given_back_as_sides_relax_J_per_m2": {"film": 0.04, "ceramic": 0.69}, "contact_angle_degrees": 136, "metal_surface_energy_J_per_m2": 2.47, "ceramic_surface_energy_mean_of_both_faces_J_per_m2": 0.57, "first_layer_above_highest_ceramic_atom_angstrom": 1.93, "first_layer_to_nearest_ceramic_atom": {"Ni–O": {"least_angstrom": 1.95, "mean_angstrom": 2.71, "film_atoms": 7, "film_atoms_near_the_least": 2, "near_means_within_angstrom": 0.35}, "Ni–B": {"least_angstrom": 2.19, "mean_angstrom": 2.96, "film_atoms": 7, "film_atoms_near_the_least": 1, "near_means_within_angstrom": 0.35}}, "in_the_top_angstrom_of_a_cell_of_the_bare_face": "4 O and 3 B", "area_angstrom2": 39.1, "film_principal_strains": [0.0531, 0.0185], "angle_as_laid_between_film_shortest_in_plane_bond_and_face_shortest_repeat_degrees": 30.8, "k_mesh": [6, 3, 1], "electron_barrier_with_HSE06_edges_eV": 3.5, "ceramic_HSE06_gap_on_its_mesh_eV": 8.53, "barrier_range_over_the_middle_atoms_eV": 0.34, "barrier_definition": "The bulk's HSE06 conduction edge, lined up on the electrostatic potential at the slab's middle atoms, less the slab's r²SCAN+rVV10 Fermi level. The range is the span of those atoms' line-ups. That span is between single sites of a thin, relaxed slab, and isn't the mean's error. In 173 test designs the innermost atoms alone moved the mean by at most about 0.25 eV.", "bulk_HSE06_and_r2SCAN_edges_seconds_on_16_CPUs": 144, "crystals": ["B₂O₃ is indexed in P3121, with a = 4.324 Å, c = 8.221 Å, as DFT relaxed it. It started from the Crystallography Open Database's entry 1510796, which PET-MAD relaxed first."], "structure_relaxed_by_PET_MAD": {"cell_angstrom": [[4.324, 0.0, 0.0], [-2.162, 9.034, 0.0], [0.0, 0.0, 28.051]], "elements": ["O", "B", "O", "O", "B", "O", "B", "O", "B", "O", "B", "O", "O", "B", "O", "O", "B", "O", "O", "B", "O", "B", "O", "B", "O", "B", "O", "O", "B", "O", "O", "B", "O", "O", "B", "O", "B", "O", "B", "O", "B", "O", "O", "B", "O", "Ni", "Ni", "Ni", "Ni", "Ni", "Ni", "Ni", "Ni", "Ni", "Ni", "Ni", "Ni", "Ni", "Ni", "Ni", "Ni", "Ni", "Ni", "Ni", "Ni", "Ni", "Ni", "Ni", "Ni", "Ni", "Ni", "Ni", "Ni"], "positions_angstrom": [[1.772, 1.654, 5.5], [2.353, 0.506, 5.929], [-0.458, 8.329, 5.776], [0.318, 3.383, 6.043], [1.212, 2.461, 6.46], [2.79, 4.724, 6.381], [-0.169, 4.572, 6.436], [3.462, 0.568, 6.755], [2.002, 5.764, 6.763], [0.629, 5.652, 6.752], [-0.722, 7.736, 6.985], [2.503, 6.954, 7.182], [1.518, 2.213, 7.79], [3.154, 0.044, 7.98], [-0.051, 8.184, 8.108], [-0.143, 3.432, 8.932], [0.929, 2.578, 8.971], [3.858, 0.453, 9.068], [2.488, 4.891, 9.532], [-0.8, 4.095, 9.93], [0.635, 6.233, 9.938], [1.998, 6.078, 9.995], [1.509, 2.162, 10.154], [-0.162, 7.297, 10.259], [-1.524, 7.133, 10.352], [3.56, 0.197, 10.385], [0.346, 8.456, 10.791], [-0.492, 3.859, 11.254], [0.955, 1.727, 11.319], [-0.096, 0.854, 11.39], [2.087, 5.094, 12.306], [3.165, 4.229, 12.38], [1.576, 2.112, 12.487], [0.371, 6.368, 13.303], [1.464, 5.566, 13.428], [-1.486, 7.754, 13.499], [-0.116, 7.607, 13.553], [-0.718, 3.768, 13.597], [2.032, 8.823, 13.802], [0.668, 8.69, 13.819], [1.254, 1.894, 13.787], [0.331, 0.998, 14.246], [1.859, 5.052, 14.648], [2.69, 3.841, 14.668], [1.86, 2.649, 14.77], [5.955, 2.557, 16.686], [3.834, 1.254, 16.697], [1.597, 5.234, 16.61], [3.717, 3.898, 16.628], [1.628, 7.752, 16.762], [3.789, 6.49, 16.739], [3.808, 8.989, 16.761], [3.13, 2.589, 18.605], [5.293, 1.317, 18.631], [3.105, 5.145, 18.61], [5.278, 3.878, 18.589], [3.126, 7.738, 18.657], [5.284, 6.418, 18.63], [0.972, 9.05, 18.646], [4.608, 2.581, 20.55], [2.446, 1.29, 20.55], [4.608, 5.162, 20.55], [2.446, 3.871, 20.55], [4.608, 7.743, 20.55], [2.446, 6.452, 20.55], [2.446, 9.034, 20.55], [6.05, 2.581, 22.551], [3.888, 1.29, 22.551], [1.726, 5.162, 22.551], [3.888, 3.871, 22.551], [1.726, 7.743, 22.551], [3.888, 6.452, 22.551], [3.888, 9.034, 22.551]]}, "structure_relaxed_by_DFT": {"cell_angstrom": [[4.324, 0.0, 0.0], [-2.162, 9.034, 0.0], [0.0, 0.0, 28.051]], "elements": ["O", "B", "O", "O", "B", "O", "B", "O", "B", "O", "B", "O", "O", "B", "O", "O", "B", "O", "O", "B", "O", "B", "O", "B", "O", "B", "O", "O", "B", "O", "O", "B", "O", "O", "B", "O", "B", "O", "B", "O", "B", "O", "O", "B", "O", "Ni", "Ni", "Ni", "Ni", "Ni", "Ni", "Ni", "Ni", "Ni", "Ni", "Ni", "Ni", "Ni", "Ni", "Ni", "Ni", "Ni", "Ni", "Ni", "Ni", "Ni", "Ni", "Ni", "Ni", "Ni", "Ni", "Ni", "Ni"], "positions_angstrom": [[1.772, 1.654, 5.5], [2.353, 0.506, 5.929], [-0.458, 8.329, 5.776], [0.318, 3.383, 6.043], [1.212, 2.461, 6.46], [2.79, 4.724, 6.381], [-0.169, 4.572, 6.436], [3.462, 0.568, 6.755], [2.002, 5.764, 6.763], [0.629, 5.652, 6.752], [-0.722, 7.736, 6.985], [2.503, 6.954, 7.182], [1.518, 2.213, 7.79], [3.154, 0.044, 7.98], [-0.051, 8.184, 8.108], [-0.143, 3.432, 8.932], [0.929, 2.578, 8.971], [3.858, 0.453, 9.068], [2.488, 4.891, 9.532], [-0.8, 4.095, 9.93], [0.635, 6.233, 9.938], [1.998, 6.078, 9.995], [1.509, 2.162, 10.154], [-0.162, 7.295, 10.274], [-1.526, 7.14, 10.338], [3.557, 0.204, 10.393], [0.345, 8.459, 10.789], [-0.492, 3.848, 11.244], [0.947, 1.75, 11.326], [-0.103, 0.869, 11.389], [2.095, 5.105, 12.278], [3.169, 4.236, 12.381], [1.57, 2.144, 12.476], [0.378, 6.4, 13.245], [1.462, 5.583, 13.402], [-1.48, 7.795, 13.449], [-0.11, 7.634, 13.511], [-0.707, 3.793, 13.589], [2.037, 8.858, 13.771], [0.674, 8.714, 13.797], [1.242, 1.945, 13.784], [0.329, 1.028, 14.23], [1.852, 5.089, 14.616], [2.713, 3.883, 14.696], [1.845, 2.698, 14.747], [5.994, 2.564, 16.681], [3.859, 1.258, 16.674], [1.642, 5.251, 16.606], [3.754, 3.917, 16.62], [1.664, 7.768, 16.734], [3.825, 6.508, 16.715], [3.837, 8.998, 16.727], [3.155, 2.611, 18.6], [5.309, 1.321, 18.633], [3.131, 5.148, 18.609], [5.289, 3.888, 18.591], [3.138, 7.745, 18.648], [5.3, 6.432, 18.621], [0.98, 9.068, 18.637], [4.608, 2.589, 20.572], [2.446, 1.298, 20.572], [4.608, 5.17, 20.572], [2.446, 3.88, 20.572], [4.608, 7.751, 20.572], [2.446, 6.461, 20.572], [2.446, 9.042, 20.572], [6.05, 2.589, 22.573], [3.888, 1.299, 22.573], [1.726, 5.17, 22.573], [3.888, 3.88, 22.573], [1.726, 7.752, 22.573], [3.888, 6.461, 22.573], [3.888, 9.042, 22.573]]}, "run_times": ["search of a film's placings with PET-MAD (73 atoms): 70 s on 16 vCPUs (AMD EPYC).", "r²SCAN+rVV10 relaxation of a slab, 5 runs (28 to 73 atoms): 31 to 390 s each on 16 vCPUs (AMD EPYC).", "r²SCAN+rVV10 levels of a slab (73 atoms): 89 s on 16 vCPUs (AMD EPYC)."]}